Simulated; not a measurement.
{"formula": "MgWO3(TeO3)", "space_group": "R3", "property": "effective masses", "method": {"name": "r²SCAN+rVV10 without spin–orbit coupling or phonons, as the bare bands' conductivity masses, averaged over each edge's carriers at 300 K", "program": "The DFT code and BoltzTraP2 26.3.1", "known_error": "We have no test on bands as narrow as its holes', whose masses depend strongly on the functional, and whose real carriers often hop as small polarons, while in our tests the electrons' masses of 12 semiconductors were 8% off HSE06's."}, "notes": ["A carrier's mass is the harmonic mean over directions.", "The distance to the next band is the least at one k-point, among the states within 0.1 eV of the edge.", "Spin–orbit coupling on its heavy atoms can change the masses markedly.", "Coordinates of k are in the reciprocal axes of the conventional cell.", "The remaining notes are on the crystal's structure and ground state.", "In a wide-gap oxide of Ti, V, Nb, Ta, Mo or W, the gap in r²SCAN+rVV10 is typically 0 to 15% below the measured edge of absorption, by our tests."], "caution": "The crystal's structure or ground state is in some doubt; see the notes after the results.", "structure": {"cell": {"a": 5.171, "c": 16.137}, "sites": [["Mg", "3a", 0, 0, 0], ["W", "3a", 0, 0, 0.3065], ["Te", "3a", 0, 0, 0.7838], ["O", "9b", 0.003, 0.3542, 0.0609], ["O", "9b", 0.05, 0.7098, 0.9253]], "relaxed_in": "r²SCAN+rVV10", "starting_structure": "a calculated one from the Materials Project"}, "values": {"electron_mass_mₑ": 0.94, "electron_masses_by_direction_mₑ": {"in the ab plane": 0.85, "along c": 1.2}, "electron_density_of_states_mass_mₑ": 0.91, "effective_density_of_conduction_states_at_300_K_per_cm3": 2.2e+19, "conduction_bottom_at": "Γ", "distance_to_the_next_conduction_band_eV": 0.58, "hole_mass_mₑ": 3.6, "hole_masses_by_direction_mₑ": {"in the ab plane": 4.5, "along c": 2.6}, "hole_density_of_states_mass_mₑ": 10, "effective_density_of_valence_states_at_300_K_per_cm3": 8.1e+20, "valence_top_at": "near k = (0.3, −0.22, 1.38)", "distance_to_the_next_valence_band_eV": 0.61}, "ground_state": {"method": "r²SCAN+rVV10", "program": "dft", "energy_above_hull_meV_per_atom": 114, "magnetic_order": "none"}, "notes_on_the_results": {"notes": ["The remaining notes are on the crystal's structure and ground state.", "Learned potentials relaxed some other structures of this formula and put them higher, and DFT didn't calculate them, so one may still be lower."]}, "run_times": {"this_property": ["r²SCAN+rVV10 single point with band energies, 2 runs (9 atoms, 81 k-points): 6 s (bands at 1 k-point) and 20 s (bands at 78 k-points) on 4 vCPUs (AMD EPYC).", "r²SCAN+rVV10 single point with band energies, 4 runs (9 atoms, 81 k-points): from 6 s (bands at 124 k-points) to 15 s (bands at 320 k-points) on 16 vCPUs (AMD EPYC), summing to 42 s.", "BoltzTraP2, band interpolation and Boltzmann transport (9 atoms, 2 bands, 449 irreducible k-points): 9 s on 4 vCPUs (AMD EPYC).", "Together these used 14 vCPU-minutes."]}}